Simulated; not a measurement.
{"formula": "Gd2HgPb3", "space_group": "Cmmm", "property": "Mössbauer parameters", "of": {"nucleus": "155Gd"}, "method": {"name": "r²SCAN", "program": "dft", "known_error": "In our tests its isomer shifts missed 17 measured ones by 0.02 mm/s on average, of a range of 0.7."}, "notes": ["The parameters are for atoms at rest. Velocities are for the γ ray of 86.5 keV. The coupling is eQVzz, for the ground level's tabulated quadrupole moment Q of +1270 mb (Stone, IAEA, INDC(NDS)-0833, 2021).", "The isomer shift is against a source in SmPd₃, from the density at the nucleus by a straight line that is fitted to the measured shifts of 17 sites. Thirteen of those sites are in closely related silicides, and none is in an oxide. In our tests on three metals, Vzz was 0.4 to 1.6 times the measured one.", "Spin–orbit coupling is left out, which can move the gradients at and beside Gd, Hg and Pb. In our tests it moved some heavy elements' by next to nothing, and Bi's in Bi₂Se₃ by over half.", "The gradients are those of the magnetic state, whose order, uneven filling of the orbitals or slight distortion can give a site a gradient or an asymmetry that the structure's symmetry forbids.", "The remaining notes are on the crystal's structure and ground state.", "r²SCAN can choose the wrong magnetic order in a metal."], "caution": "Some of these results are doubtful; see the notes after them.", "structure": {"cell": {"a": 4.534, "b": 15.623, "c": 4.68}, "sites": [["Gd", "4i", 0, 0.3515, 0], ["Hg", "2c", 0.5, 0, 0.5], ["Pb", "2a", 0, 0, 0], ["Pb", "4j", 0, 0.176, 0.5]], "relaxed_in": "r²SCAN", "starting_structure": "a guess, made by putting other elements into another crystal's structure, and relaxing or resizing it with learned potentials"}, "values": {"sites": {"Gd": {"isomer_shift_mm_per_s": 0.59, "quadrupole_coupling_mm_per_s": -1.04, "Vzz_1e21_V_per_m2": -2.37, "asymmetry": 0.78, "Vzz_axis": "along a"}}}, "ground_state": {"method": "r²SCAN", "program": "dft", "energy_above_hull_meV_per_atom": 0, "magnetic_order": "antiferromagnetic"}, "notes_on_the_results": {"notes": ["At Gd, a coarser mesh of k-points changes the quadrupole coupling by 0.06 mm/s.", "No hyperfine field is given, since in our tests at Eu and Gd its contact part was 3 to 8 times the whole measured field."]}, "run_times": {"this_property": ["r²SCAN single point with electric field gradients, 2 runs (12 atoms, spin-polarised): 83 s (288 k-points) and 2.2 min (540 k-points) on 16 vCPUs (Intel Xeon)."]}}